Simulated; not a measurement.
{"formula": "Sr2Au2Sn", "space_group": "Immm", "property": "optical response and colour of a metal", "method": {"name": "r²SCAN", "program": "dft", "known_error": "In our tests on 21 metals, its reflectance near 633 nm missed the measured one by 4 percentage points in the median, but by 19 to 28 in copper, TiN and AuAl₂, and in an earlier test by 38 in VN."}, "notes": ["The spectrum is that of independent particles, without local fields or spin–orbit coupling. The free electrons' damping isn't calculated, but taken as 0.1 eV. The transitions between bands are smeared by 0.1 eV, and their lifetimes, which would smooth peaks and dips, are left out.", "A reflectance is a flat surface's at normal incidence, and the colour is that of its mirror reflection in daylight. They and ε are means over polarisations. The film is free-standing and has that mean ε, and the sunlight is AM1.5G. The sphere is far smaller than the wavelength, and a value for a range is a mean over photon energy.", "r²SCAN puts the filled d bands of Au too high, so any transitions from them begin too low, in a true metal by some tenths of an eV.", "The lowest plasmon is taken as the first energy at which ε₁ rises through zero with an ε₂ under 2, or under 5 if that zero is sharp. The strongest peak of energy loss can lie far higher. Over 8 eV ε₁ often grazes zero, so the plasmon can be many eV wide, and another zero could have counted. Its energy hasn't been tested against measurement."], "structure": {"cell": {"a": 4.65, "b": 6.484, "c": 9.106}, "sites": [["Sr", "4i", 0, 0, 0.2949], ["Au", "4g", 0, 0.2833, 0], ["Sn", "2b", 0, 0.5, 0.5]], "relaxed_in": "r²SCAN", "starting_structure": "a calculated one from the Alexandria database"}, "values": {"unscreened_plasma_energy_of_free_electrons_eV": 3.67, "least_unscreened_plasma_energy_over_polarisations_eV": 1.91, "polarisation_of_plasmon_and_onset": "along b", "lowest_plasmon_eV": 9.29, "interband_onset_eV": null, "reflectance_percent": {"450 nm": 53, "550 nm": 59, "633 nm": 66, "650 nm": 67}, "permittivity_at_633_nm": {"ε1": -11, "ε2": 14}, "interband_ε2": {"0.5 eV": 21, "0.75 eV": 25, "1 eV": 38, "1.25 eV": 37, "1.5 eV": 34, "2 eV": 13, "3 eV": 5.5, "5 eV": 5.2}, "plasmonic_quality_−ε1/ε2_at_633_nm": 0.82, "colour_CIELAB": {"L*": 82, "a*": 1, "b*": 6, "C*": 6}, "sunlight_absorbed_by_an_opaque_piece_percent": 40, "daylight_through_a_10_nm_film_percent": 35, "width_of_hyperbolic_range_eV": 0.0, "absorption_of_a_small_sphere_in_water_um2_per_um3": {"400 to 700 nm": 27, "700 to 1350 nm": 4.0}, "mean_interband_ε2_from_800_to_2500_nm": 31}, "ground_state": {"method": "r²SCAN", "program": "dft", "energy_above_hull_meV_per_atom": 14, "magnetic_order": "none"}, "notes_on_the_results": {"notes": ["The free electrons' plasma energy is 3.67 eV (4.0 along a, 4.5 along b and 1.9 along c). The plasmon is given for light polarised along b, where the crystal conducts best. That polarisation's ε₁ first rises through zero at 0.63 eV, but with an ε₂ of 25 that is too damped to count as a plasmon. The lowest zero that is sharp, or has little loss, is the plasmon at 9.29 eV.", "Up to 8 eV, the mean ε₂ of the transitions between bands has local peaks of 38 at 1.1 eV and 6.3 at 5.4 eV. For light polarised along b, the ε₂ of the transitions between bands is already over 1 at 0.3 eV, the lowest energy that is looked at, so no onset is given. A clear window, in which it stays under 1 just above the plasmon, is looked for only where the plasmon lies under 5 eV.", "At 633 nm, by axis, ε is −13 + 16i along a, −16 + 14i along b and −4.8 + 11i along c. Depending on the polarisation, it reflects 69% along a, 75% along b and 55% along c, a contrast of 20 points.", "Between 0.5 and 5 eV, a small sphere of it in water absorbs with its most prominent peak at 4.32 eV, where its cross-section for each volume is 68 μm² per μm³ and ε is −1.8 + 3.8i for the polarisation that absorbs most. The sphere's plasmon needs ε₁ near −3.5 and a small ε₂.", "From 2.99 eV to 5.73 eV, ε₁ is negative for one polarisation and positive for another, and that is the widest of several such stretches. But to count as hyperbolic it has to be larger in size than ε₂ in both, and no such range is 0.05 eV wide. Within that stretch it comes nearest at 4.12 eV, where ε is −0.35 + 5.2i along a, −2.2 + 4.1i along b and 2.1 + 3.9i along c."]}, "run_times": {"this_property": ["r²SCAN single point with independent-particle optics (5 atoms, 576 k-points, 49 empty bands): 17 min on 4 vCPUs (AMD EPYC)."]}}